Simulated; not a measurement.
{"formula": "LiTl2AlCl6", "space_group": "Fm-3m", "property": "relaxed structure and formation energy", "method": {"name": "r²SCAN", "program": "our DFT code", "known_error": "On oxides and halides in our tests, it missed measured formation enthalpies by 0.07 eV per atom and volumes by 1% on average. Its competing phases and elements may have used any of our builds. Put on one zero, their energies agreed within 0.13 meV per atom in nine of ten, but about one magnetic run in fifty ended in another state."}, "notes": ["A learned potential took the relaxation's first steps, and DFT finished it. No distortion of lower symmetry was looked for, except any that an order of spins or orbitals brings, so the crystal may be unstable against one.", "The values with spin–orbit coupling rest on a further run, with no atom moved. All the others leave it out. In our tests on six compounds, our DFT code and VASP differed by 0.01 eV per atom on average in the coupling's effect on the formation energy.", "The hull is built from a list of measured and predicted phases of these elements, in the same method. Most of those were relaxed by a learned potential and then loosely by DFT, which in a few left the potential's cell as it was.", "Without spin–orbit coupling, which lowers free atoms of Tl, Pb, Bi and Po, the cohesive energy is too high.", "The formation energy is relative to bcc Li, hcp Tl, fcc Al and Cl₂ molecules.", "Our list of phases has no other structure of this formula, so none was compared.", "Without spin–orbit coupling, the gap in r²SCAN of a halide of Tl or Pb is typically about 10% too narrow.", "With spin–orbit coupling a gap in r²SCAN is usually too narrow, so it needn't be nearer the real one than the gap without."], "values": {"formation_energy_eV_per_atom": -1.624, "energy_above_hull_meV_per_atom": 27, "cohesive_energy_eV_per_atom": 3.34, "band_gap_eV": 4.71, "gap_is_direct": true, "least_direct_gap_eV": 4.71, "density_g_per_cm3": 4.64, "volume_Å3_per_atom": 23.46, "magnetic_order": "none", "formation_energy_with_spin_orbit_eV_per_atom": -1.585, "band_gap_with_spin_orbit_eV": 4.38, "least_direct_gap_with_spin_orbit_eV": 4.38, "dimensions_of_bonding": 3, "is_polar": false, "nearest_neighbours_Å": {"Al–Cl": 2.33, "Li–Cl": 2.56, "Tl–Cl": 3.46}, "neighbours": {"Li": "6 Cl at 2.56 Å [LiCl₆ octahedron]", "Tl": "12 Cl at 3.46 Å [TlCl₁₂ cuboctahedron]", "Al": "6 Cl at 2.33 Å [AlCl₆ octahedron]", "Cl": "1 Al at 2.33 Å, 1 Li at 2.56 Å and 4 Tl at 3.46 Å"}, "lowest_mixture_of_other_formulas": [{"formula": "TlAlCl4", "space_group": "P2_1/c", "share_of_atoms": 0.6, "formation_energy_eV_per_atom": -1.67, "structure_is_by_analogy": true}, {"formula": "LiCl", "space_group": "Fm-3m", "share_of_atoms": 0.2, "formation_energy_eV_per_atom": -2.071, "structure_is_from": "the Materials Project"}, {"formula": "TlCl", "space_group": "Cmcm", "share_of_atoms": 0.2, "formation_energy_eV_per_atom": -1.178, "structure_is_from": "the Materials Project"}], "energy_above_that_mixture_meV_per_atom": 27}, "structure": {"cell": {"a": 9.791}, "sites": [["Li", "4a", 0, 0, 0], ["Tl", "8c", 0.25, 0.25, 0.25], ["Al", "4b", 0.5, 0.5, 0.5], ["Cl", "24e", 0.2619, 0, 0]], "relaxed_in": "r²SCAN", "before_relaxation": {"source": "a calculated one from the Open Quantum Materials Database", "space_group": "Fm-3m", "cell": {"a": 9.795}, "sites": [["Li", "4a", 0, 0, 0], ["Tl", "8c", 0.25, 0.25, 0.25], ["Al", "4b", 0.5, 0.5, 0.5], ["Cl", "24e", 0.2612, 0, 0]]}}, "notes_on_the_results": {"notes": ["Through its 6 Cl, Li shares faces with 8 Tl, and corners with 6 Al. Through its 12 Cl, Tl shares faces with 4 Li, 6 Tl and 4 Al, and corners with 12 Tl. Through its 6 Cl, Al shares faces with 8 Tl, and corners with 6 Li.", "No moments survive from a start with parallel spins.", "The band gap is direct, at X."]}, "run_times": {"relaxation_and_ground_state": ["The learned potential PET-MAD, first guess at the structure, which DFT may not use (10 atoms): 10 s on 4 vCPUs (AMD EPYC).", "Our DFT code, r²SCAN single point, 2 runs (10 atoms): 4 s (3×3×3 k-mesh) and 7 s (4×4×4 k-mesh, spin-polarised) on 4 vCPUs.", "Our DFT code, r²SCAN relaxation, 2 runs (10 atoms): 5 s (4×4×4 k-mesh, 4 steps) and 6 s (6×6×6 k-mesh, 2 steps) on 4 vCPUs.", "Our DFT code, r²SCAN single point with band energies, 2 runs (10 atoms, 4×4×4 k-mesh): 3 s (bands at 3 k-points) and 4 s (bands at 20 k-points) on 4 vCPUs (AMD EPYC).", "Our DFT code, r²SCAN+SOC single point with band energies (10 atoms, 3×3×3 k-mesh, bands at 6 k-points): 8 s on 4 vCPUs (AMD EPYC).", "Our DFT code, r²SCAN+SOC single point with band energies (10 atoms, 3×3×3 k-mesh, with a search for the band edges over many further k-points): 3 s on 16 vCPUs (AMD EPYC).", "Together these used 3.9 vCPU-minutes."]}}